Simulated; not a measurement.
{"formula": "Ca12Al14O33", "space_group": "I-4", "property": "the electronic and static permittivities, Born charges and optical vibrations at Γ", "method": {"name": "the dielectric response, starting from the crystal as relaxed in revPBE+D3", "program": "our DFT code", "run_in": "revPBE+D3", "as_run": ["Our DFT code calculated the response to a field and the vibrations at Γ by perturbation theory in revPBE+D3, for the relaxed crystal."], "by_quantity": ["birefringence: revPBE+D3, of the electrons alone, at long wavelengths; in size", "refractive index: revPBE+D3, of the electrons alone, at long wavelengths"], "in_general": "Perturbation theory gives the electronic permittivity and, except in most magnets, the Born charges. Where it can't take the ground state's functional, another stands in. Harmonic vibrations give the ions' part. Against measurements, r²SCAN's electronic permittivity was typically 5% off (HSE06's 2%), at worst 31% high or 66% low, and the top frequency 3%. Across 120 crystals, r²SCAN's static permittivity was typically 4% off below 20, and 21% above. Our DFT code gives the electrons' response and force constants. A repeat uses VASP. Our own scripts take slopes where runs give only forces or Berry phases, impose symmetry and sum rules, find the modes, and apply Gonze and Lee's formulas.", "caveats": ["The real crystal has an extra oxide ion in a sixth of its cages, at random. This is an ordered model of it."]}, "notes": ["Our DFT code calculated the response to a field and the vibrations at Γ by perturbation theory in revPBE+D3, for the relaxed crystal."], "caution": "Some of these results are doubtful; see the notes after them.", "structure": {"cell": {"a": 12.037, "c": 11.948}, "sites": [["Ca", "4e", 0, 0, 0.3227], ["Ca", "4f", 0, 0.5, 0.5164], ["Ca", "8g", 0.1092, 0.247, 0.1221], ["Ca", "8g", 0.1369, 0.7545, 0.6233], ["Al", "2a", 0, 0, 0], ["Al", "2c", 0, 0.5, 0.25], ["Al", "8g", 0.0163, 0.7688, 0.8566], ["Al", "8g", 0.0183, 0.7304, 0.3923], ["Al", "8g", 0.1259, 0.2504, 0.626], ["O", "2b", 0, 0, 0.5], ["O", "8g", 0.0362, 0.1897, 0.7237], ["O", "8g", 0.0378, 0.309, 0.5248], ["O", "8g", 0.0596, 0.597, 0.3408], ["O", "8g", 0.0609, 0.8922, 0.9223], ["O", "8g", 0.068, 0.3187, 0.9363], ["O", "8g", 0.0691, 0.1939, 0.306], ["O", "8g", 0.1464, 0.7098, 0.8138], ["O", "8g", 0.1542, 0.7792, 0.4285]], "relaxed_in": "revPBE+D3", "starting_structure": "a calculated one from the Alexandria database"}, "values": {"electronic_permittivity": 2.81, "static_permittivity": null, "refractive_index": 1.676, "birefringence": 0.007, "lowest_optical_vibration_at_Γ_in_cm⁻¹": 9, "highest_vibration_at_Γ_without_the_longitudinal_shift_in_cm⁻¹": 910, "highest_vibration_at_Γ_with_the_longitudinal_shift_in_cm⁻¹": 911}, "notes_on_the_results": {"notes": ["Electronic permittivity ε∞, with the ions held: 2.80 in the plane of a and b and 2.82 along c, with a mean of 2.81. Well below the gap and above the vibrations, the mean gives a refractive index of 1.676, and the birefringence is 0.007, with the higher index for a field along c.", "Born charges in e, as means over directions, with their range over an element's sites: Ca +2.18 to +2.31, Al +2.42 to +2.55, O −2.16 to −1.83.", "The static permittivity is too unsure to count as a result. A polar vibration, at 9 cm⁻¹, is too near zero to tell whether the crystal would distort, since for such a vibration a real frequency under 30 cm⁻¹ can't be told from an imaginary one. As calculated, the static permittivity would be 187 in the plane of a and b and 7.33 along c, with a mean of 127. The polar vibrations' mean frequency, weighted by what each adds and taken over inverse squares, is only roughly 9 cm⁻¹.", "Optical vibrations at Γ, without the longitudinal shift, run from 9 to 910 cm⁻¹, and number 174. The lowest one's kinetic energy is 74% O and 20% Ca, and the highest one's 74% O and 26% Al. With the field that a long polar wave brings, the highest frequency in any direction is 911 cm⁻¹."], "on_the_method": {"caveats": ["The static permittivity is too unsure to count as a result. A polar vibration, at 9 cm⁻¹, is too near zero to tell whether the crystal would distort, since for such a vibration a real frequency under 30 cm⁻¹ can't be told from an imaginary one."]}}, "run_times": {"this_calculation": ["Our DFT code, revPBE+D3 DFPT Γ-point phonons, permittivity and Born charges with their ground state (59 atoms, 3×3×3 k-mesh, further k-points of its own for the field's response): 4.4 min on 16 vCPUs (AMD EPYC)."]}}